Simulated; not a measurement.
{"formula": "CaCoO3", "space_group": "P-1", "property": "magnetic ordering temperature, exchange couplings and magnons", "method": {"name": "r²SCAN+U (U = 2.3 eV on Co) fit to collinear orders' energies, with a classical Monte Carlo", "program": "The DFT code and UppASD 6.0.2", "known_error": "On oxides and fluorides with a U it was mostly too low, and came within a quarter of the measured ordering temperature for 7 of 9 in our first test but only 1 of 11 in a second, where it gave 0.1 to 2 times the measured one, and it was far too high for a ferromagnetic iodide."}, "notes": ["These values belong to the calculated collinear order, which may well not be the real one, and another order would have others.", "The couplings are from the energies of collinear orders, with the relaxed crystal held. 28 runs were made, in cells of up to 20 atoms. The k-meshes have 48 to 100 points.", "The magnons are from linear spin-wave theory without anisotropy.", "The Curie–Weiss temperature is much rougher than an ordering temperature, and can have the wrong sign where couplings compete.", "A coupling's neighbours are the number of such pairs that an atom of its first site has, on average.", "With the same couplings, quantum spins S would have mean-field and Curie–Weiss temperatures (S + 1)/S times as large as these classical ones.", "With a U the couplings and magnons may still be too strong. Classical spins order too low, which can hide that in the temperature.", "An element's sites are numbered as they come in the structure.", "The remaining notes are on the crystal's structure and ground state.", "In our tests on oxides, the gap in r²SCAN with a U missed measured ones by 0.5 eV on average, and was about as often too wide as too narrow.", "r²SCAN+U can choose the wrong magnetic order, or give one to a crystal that really has none."], "values": {"neel_temperature_K": 9.7, "mean_field_temperature_K": 18, "curie_weiss_temperature_K": -12, "model_keeps_the_order": true, "magnon_bandwidth_meV": 13, "fastest_magnon_speed_km_per_s": 3.5, "slowest_magnon_speed_km_per_s": 1.0, "mean_spins_with_what_they_induce_μB": {"Co1": 1.0, "Co2": 1.0}, "chief_couplings": [{"pair": "Co1–Co2", "distance_Å": 2.42, "neighbours": 2, "spins": "opposed", "J_meV": -1.54}, {"pair": "Co1–Co2", "distance_Å": 5.31, "neighbours": 2, "spins": "parallel", "J_meV": -0.04}, {"pair": "Co1–Co2", "distance_Å": 5.43, "neighbours": 2, "spins": "opposed", "J_meV": -0.03}, {"pair": "Co1–Co2", "distance_Å": 5.7, "neighbours": 2, "spins": "parallel", "J_meV": 0.11}, {"pair": "Co1–Co1", "distance_Å": 4.84, "neighbours": 2, "spins": "parallel", "J_meV": 0.56}, {"pair": "Co1–Co1", "distance_Å": 5.18, "neighbours": 2, "spins": "opposed", "J_meV": -0.4}, {"pair": "Co1–Co1", "distance_Å": 5.26, "neighbours": 2, "spins": "opposed", "J_meV": -0.07}, {"pair": "Co1–Co1", "distance_Å": 5.4, "neighbours": 2, "spins": "parallel", "J_meV": -0.02}, {"pair": "Co1–Co1", "distance_Å": 6.36, "neighbours": 2, "spins": "opposed", "J_meV": 0.01}, {"pair": "Co2–Co2", "distance_Å": 4.84, "neighbours": 2, "spins": "parallel", "J_meV": 0.02}, {"pair": "Co2–Co2", "distance_Å": 5.18, "neighbours": 2, "spins": "opposed", "J_meV": -0.16}, {"pair": "Co2–Co2", "distance_Å": 5.26, "neighbours": 2, "spins": "opposed", "J_meV": -0.04}, {"pair": "Co2–Co2", "distance_Å": 5.4, "neighbours": 2, "spins": "parallel", "J_meV": 0.03}, {"pair": "Co2–Co2", "distance_Å": 6.36, "neighbours": 2, "spins": "opposed", "J_meV": -0.05}]}, "measured": ["Measured on CaCoO3 (orthorhombic perovskite, Pnma): Néel temperature 95 K."], "structure": {"cell": {"a": 4.842, "b": 5.177, "c": 5.26, "alpha": 117.68, "beta": 102.16, "gamma": 90.53}, "sites": [["Ca", "2i", 0.2172, 0.6735, 0.3493], ["Co", "1a", 0, 0, 0], ["Co", "1d", 0.5, 0, 0], ["O", "2i", 0.1986, 0.1097, 0.7969], ["O", "2i", 0.2073, 0.6861, 0.8866], ["O", "2i", 0.3354, 0.1903, 0.3112]], "relaxed_in": "r²SCAN+U (U = 2.3 eV on Co)", "starting_structure": "a calculated one from the Alexandria database"}, "ground_state": {"method": "r²SCAN+U", "program": "dft", "energy_above_hull_meV_per_atom": 100, "magnetic_order": "antiferromagnetic"}, "notes_on_the_results": {"notes": ["They are fitted to E = −Σ J e·e over pairs of unit vectors, so a positive J favours parallel spins. There are 16 couplings, out to 6.4 Å, which take in those of longer bonds. Of the couplings, 2 are too small to tell from none, and taken as none. The fit has no separate term for 3 bonds within that reach, the shortest at 5.74 Å, so their couplings are either missing or taken in by others. The fit misses the energies by 0.01 meV per spin, where those energies span 3.8 meV per spin.", "All of one atom's couplings add up to: Co1 +5.27, Co2 +3.87 meV. In such a sum each counts as positive where it favours this order. In the model, parallel spins lie 3.8 meV per spin above this order, with the structure held.", "In the model this order is stable against every small turn, so no spiral, canting or other order lies lower."]}, "run_times": {"this_property": ["r²SCAN+U single point, 26 runs (20 atoms, spin-polarised): from 9 s (50 k-points) to 30 s (60 k-points) on 16 vCPUs (AMD EPYC), summing to 7.1 min.", "r²SCAN+U single point, 2 runs (10 atoms, 100 k-points, spin-polarised): 20 to 27 s each on 4 vCPUs (AMD EPYC).", "UppASD, classical Heisenberg Monte Carlo temperature scan with the model's ground state and spin waves (4 spins and 36 couplings per cell, supercells of some thousands of spins): 37 s on 16 vCPUs (AMD EPYC).", "Together these used 2.1 vCPU-hours."]}}